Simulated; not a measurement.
{"formula": "Mg3CdTe4", "space_group": "P-43m", "property": "point defect", "of": {"defect": "interstitial H"}, "method": {"name": "HSE06 supercell at one k-point, with the atoms relaxed from where r²SCAN+rVV10 left them after a search in PBEsol, and corrected for its size, with r²SCAN+rVV10's changes of energy in a larger supercell of 96 atoms", "program": "VASP 6.6.1, with our DFT code for the band gap and the permittivities, and pydefect 0.10.1 for the correction", "known_error": "Hydrogen's levels were 0.09 eV from measured ones on average in eight semiconductors; those tests had no larger supercell and no relaxation in the hybrid."}, "notes": ["Charges from +1 to −1 were calculated, in a supercell of 48 atoms whose images lie 11.2 Å apart. There, at one mean-value k-point, away from Γ, VASP relaxed 13 defect structures with PBEsol, and then, with r²SCAN+rVV10, the best at each charge that the defect held. A relaxation stops, often at its first step in the second functional, once it is predicted to gain under 4 meV more in the first or 8 meV in the second, and that gain is counted. One that runs out of steps may have up to 50 meV left. The size correction (after Kumagai and Oba) uses a static permittivity of 7.9.", "Only its likeliest places were calculated, so a lower one may have been missed. Only the nearest neighbours are listed, so longer bonds may be left out.", "The remaining notes are on the crystal's structure and ground state.", "The gap in r²SCAN+rVV10 is typically 20 to 30% too narrow, by our tests.", "With spin–orbit coupling a gap in r²SCAN+rVV10 is usually too narrow, so it needn't be nearer the real one than the gap without."], "caution": "Some of these results are doubtful; see the notes after them.", "values": {"host_band_gap_eV": 2.75, "stable_charges": [1, -1], "transition_levels": [{"charges": "+1/-1", "above_valence_band_eV": 1.42, "below_conduction_band_eV": 1.34}]}, "structure": {"cell": {"a": 6.458}, "sites": [["Mg", "3c", 0, 0.5, 0.5], ["Cd", "1a", 0, 0, 0], ["Te", "4e", 0.253, 0.253, 0.253]], "relaxed_in": "r²SCAN+rVV10", "starting_structure": "an ordered model of a disordered alloy, made by putting other elements into a structure from the Materials Project or the Crystallography Open Database and relaxing it with the learned potential PET-OMat"}, "ground_state": {"method": "r²SCAN+rVV10", "program": "our DFT code", "energy_above_hull_meV_per_atom": 2, "magnetic_order": "none"}, "notes_on_the_results": {"notes": ["VASP then relaxed the perfect cell and four of the defect's structures in HSE06, on the same lattice but without dispersion forces. The perfect cell's atoms hardly moved. The valence-band top is the perfect cell's highest level, moved by r²SCAN's step from its k-point to the true top, and the gap of 2.8 eV is HSE06's by our DFT code. These values leave out spin–orbit coupling, which narrows the ground state's gap by 0.26 eV.", "With r²SCAN+rVV10, VASP also relaxed the states that are stable or nearly so in a larger supercell, of 96 atoms whose images lie 15.8 Å apart, and corrected them likewise. That changed their energies by −0.01 eV at +1, +0.03 eV at 0 and +0.02 eV at −1. HSE06 wasn't run in that cell, and its energies at those charges are given the same changes.", "As the Fermi level rises through the gap, the defect's charge goes from +1 to −1. (+1/−1) lies 1.42 eV above the valence-band top and 1.34 eV below the conduction-band bottom. It takes more than one electron at once (negative U), and there the charge 0 lies 0.62 eV higher.", "Counting from the valence-band top, the study from r²SCAN+rVV10's energies, in the same gap, has (+1/−1) at 1.29 eV.", "At a charge of +1, it has 1 Te at 1.67 Å, and one Mg atom has moved 0.7 Å away from it. At a charge of −1, it has 3 Mg at 2.05 Å.", "The defect's own relaxation in HSE06 gained 0.00 eV at +1, 0.01 eV at 0 and 0.01 eV at −1.", "From H₂ gas at 1000 K and 1 bar, whatever else that would form, H⁺ costs 0.75 eV with the Fermi level at the valence-band top.", "HSE06 often makes so wide a gap too narrow, by a few tenths of an eV or, in the widest, by over 2 eV, so levels may lie further from one edge or both than is given, and one just inside the true gap may be missed."]}, "run_times": {"this_property": ["Our DFT code, r²SCAN single point, 2 runs (8 atoms): 12 s (32 k-points) and 12 s (128 k-points) on 4 vCPUs (Intel Xeon).", "Our DFT code, r²SCAN single point with band energies, 3 runs (8 atoms): from 7 s (5×5×5 k-mesh, bands at 4 k-points) to 13 s (32 k-points, bands at 19 k-points) on 4 vCPUs (Intel Xeon), summing to 28 s.", "Our DFT code, HSE06 single point (8 atoms, 32 k-points): 16 s on 16 vCPUs (AMD EPYC).", "Our DFT code, r²SCAN DFPT Γ-point phonons, permittivity and Born charges with their ground state (8 atoms, 54 k-points, further k-points of its own for the field's response): 99 s on 4 vCPUs (Intel Xeon 6975P-C).", "pydefect, finite-size charge corrections, 24 runs: 2 to 3 s each on 4 vCPUs, summing to 51 s.", "Its runs, timed or not, include those on the perfect crystal, and the semilocal search for the defect's structures."]}}